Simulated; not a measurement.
{"formula": "K2CeAcSe4", "space_group": "P2/m", "property": "electric field gradients and quadrupole couplings", "method": {"name": "r²SCAN+rVV10", "program": "dft", "known_error": "In our tests on 74 crystals, none a known magnet or with a U, 83 quadrupole couplings lay typically 10% from the measured ones, but small ones can be far off, and in four salts with nearly degenerate d orbitals Fe's Mössbauer splittings were mostly 1.6 to 3 times too large."}, "notes": ["The gradients are for atoms at rest. Vzz is the tensor's principal value of largest size. A coupling is the size of eQVzz/h, for the isotope's tabulated quadrupole moment Q (Stone, IAEA, INDC(NDS)-0833, 2021). A site's number counts its element's sites in the structure's order.", "Spin–orbit coupling is left out, which can move the gradients at and beside Ce. In our tests it moved some heavy elements' by next to nothing, and Bi's in Bi₂Se₃ by over half.", "We haven't compared a gradient at Ac with measurement, so the known error doesn't cover it.", "The gradients are those of the magnetic state, whose order, uneven filling of the orbitals or slight distortion can give a site a gradient or an asymmetry that the structure's symmetry forbids. Where it makes a site's atoms differ, the largest is given. An NQR line leaves out the hyperfine field of that order, which would split it.", "The remaining notes are on the crystal's structure and ground state.", "r²SCAN leaves the 4f electron of trivalent Ce at the Fermi level, which can make an insulator a metal. A partly filled 4f shell has several states in r²SCAN, and a calculation can end in one that is up to 0.1 eV per atom above the lowest.", "r²SCAN+rVV10 can choose the wrong magnetic order, or give one to a crystal that really has none."], "caution": "The crystal's structure or ground state is in some doubt; see the notes after the results.", "structure": {"cell": {"a": 7.731, "b": 4.46, "c": 7.982, "beta": 108.89}, "sites": [["K", "1a", 0, 0, 0], ["K", "1e", 0.5, 0.5, 0], ["Ce", "1f", 0, 0.5, 0.5], ["Ac", "1g", 0.5, 0, 0.5], ["Se", "2m", 0.2301, 0, 0.7154], ["Se", "2n", 0.2504, 0.5, 0.2796]], "relaxed_in": "r²SCAN+rVV10", "starting_structure": "a calculated one from the Alexandria database"}, "values": {"sites": {"K1": {"Vzz_1e21_V_per_m2": -0.88, "asymmetry": 0.35, "Vzz_axis": "at 52° to its shortest bond (to Se)", "isotope": "39K", "quadrupole_coupling_size_MHz": 1.28, "highest_NQR_line_MHz": 0.655}, "K2": {"Vzz_1e21_V_per_m2": -0.67, "asymmetry": 0.26, "Vzz_axis": "at 46° to its shortest bond (to Se)", "isotope": "39K", "quadrupole_coupling_size_MHz": 0.976, "highest_NQR_line_MHz": 0.494}, "Ce": {"Vzz_1e21_V_per_m2": null}, "Ac": {"Vzz_1e21_V_per_m2": 11.0, "asymmetry": 0.36}, "Se1": {"Vzz_1e21_V_per_m2": -1.98, "asymmetry": 0.25}, "Se2": {"Vzz_1e21_V_per_m2": 2.0, "asymmetry": 0.69}}}, "ground_state": {"method": "r²SCAN+rVV10", "program": "dft", "energy_above_hull_meV_per_atom": 6, "magnetic_order": "antiferromagnetic", "kind_of_order_is_decided_in_this_method": false}, "notes_on_the_results": {"notes": ["In 10²¹ V/m², Vzz comes out as +3.13 (asymmetry 0.11) at Ce. That isn't given as a value, since the f shell may be partly filled, and this calculation can't be relied on for which of its orbitals are filled.", "The remaining notes are on the crystal's structure and ground state.", "The magnetic order is undecided, since the lowest states are too close to rank with confidence.", "The gap depends on the order: in r²SCAN+rVV10 and on the same k-points, another state, with a net moment of 1.0 μB per formula unit, has a gap that is 0.08 eV narrower.", "Beside the open 4f shell of trivalent Ce, the gap in r²SCAN+rVV10 usually opens at the 4f levels, and one of this size was typically a third of HSE06's in our tests."]}, "run_times": {"this_property": ["r²SCAN+rVV10 single point with electric field gradients (16 atoms, 72 k-points, spin-polarised): 25 s on 16 vCPUs (AMD EPYC)."]}}